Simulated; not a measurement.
{"formula": "ZnTe", "space_group": "P6_3mc", "property": "phonon-limited carrier mobility", "of": {"carriers": "electrons"}, "method": {"name": "Iterated Boltzmann equation with all phonons and electron–phonon matrix elements in PBEsol at the structure given, dipoles and quadrupoles included, on bands that our own script fitted to HSE06's, with spin–orbit coupling in the bands but not in the permittivities", "program": "ABINIT 10.8.3, and our DFT code for HSE06's bands", "known_error": "It leaves out defects, dopants and two-phonon scattering, and in our tests on ten mobilities it gave 0.7 to 3.2 times the measured value, and typically 1.7 times."}, "notes": ["The conductivity mass is the harmonic mean over three axes.", "Values without an axis are means over directions.", "The acoustic phonons' share is that of the resistivity's mean over directions, on the coarser mesh of wavevectors.", "The remaining notes are on the crystal's structure and ground state.", "A real form can lie above another if it is made at high pressure or temperature. DFT can also misrank two forms, as r²SCAN puts rutile above anatase, and hcp Co above bcc.", "The gap in r²SCAN+rVV10 is typically 20 to 30% too narrow, by our tests.", "With spin–orbit coupling a gap in r²SCAN+rVV10 is usually too narrow, so it needn't be nearer the real one than the gap without."], "caution": "Some of these results are doubtful; see the notes after them.", "values": {"drift_mobility_300K_cm2_per_V_s": 1400, "drift_mobility_by_axis_300K_cm2_per_V_s": {"a": 1300, "c": 1400}, "weighted_mobility_300K_cm2_per_V_s": 57, "diffusion_coefficient_300K_cm2_per_s": 36, "momentum_relaxation_time_300K_fs": 98, "acoustic_branches_share_of_resistance_to_nearest_5_percent": 5, "conductivity_mass_300K_in_electron_masses": 0.13, "conductivity_mass_by_axis_300K_in_electron_masses": {"a": 0.14, "c": 0.11}, "density_of_states_mass_of_all_valleys_300K_in_electron_masses": 0.12, "effective_density_of_states_300K_1e19_per_cm3": 0.11, "modelled_seebeck_coefficient_at_1e18_per_cm3_300K_microvolt_per_K": -210, "modelled_highest_power_factor_300K_microwatt_per_cm_K2": 9.3, "electronic_permittivity": 7.5, "static_permittivity": 9.8, "highest_phonon_energy_meV": 26}, "structure": {"cell": {"a": 4.288, "c": 7.066}, "sites": [["Zn", "2b", "1/3", "2/3", 0], ["Te", "2b", "1/3", "2/3", 0.3732]], "relaxed_in": "r²SCAN+rVV10", "starting_structure": "a measured one from the Crystallography Open Database"}, "ground_state": {"method": "r²SCAN+rVV10", "program": "our DFT code", "energy_above_hull_meV_per_atom": 6, "magnetic_order": "none"}, "notes_on_the_results": {"notes": ["The electrons lie in one valley at Γ. The band's next minimum is 0.38 eV further from the gap, in six valleys near k = (0.5, 0, 0.38) in the cell's reciprocal vectors. The valleys' places and number are PBEsol's.", "The permittivities are PBEsol's, with its gap widened by 1.10 eV, as much as HSE06 widens it between PBEsol's edges. 1/ε∞ − 1/ε₀, together with the polar phonons' energy, sets how strongly those of long wavelength scatter. At shorter wavelengths the scattering keeps more of PBEsol's own screening.", "The Seebeck coefficient and the power factor are from a model with these carriers alone, in which the conductivity is a power of the energy, fitted to the Boltzmann equation's solution. The power factor is the highest within the doping that the model covers, at about 2 × 10¹⁸ per cm³. The model leaves out scattering by dopants, screening by their carriers, and phonon drag. In our tests on 19 samples of seven crystals, within the doping that it covers, it gave 0.3 to 1.4 times the measured Seebeck coefficients, and typically 0.8 times. It gave 1.2 to 6 times four measured power factors.", "With PBEsol's own bands (conductivity mass 0.089 mₑ) and electronic permittivity (9.2), the mobility would be about 2.5 times as high. With a third as many wavevectors for the carriers, the mobility is 4% higher. That is for the mean. The coarser mesh gives 1,300 in the basal plane and 1,500 along c.", "PBEsol's direct gap at the edge is only 0.94 eV, so it mixes the valence and conduction states too much, which tends to make the mobility too high.", "The remaining notes are on the crystal's structure and ground state.", "The crystal lies 6 meV per atom above another structure of this formula, a measured one (COD 1523214) in space group F-43m."]}, "run_times": {"this_property": ["ABINIT, PBEsol search for band valleys with its ground state (4 atoms, bands with spin–orbit coupling): 11 min on 32 vCPUs (Intel Xeon).", "ABINIT, PBEsol DFPT electron–phonon coupling with its ground state and iterative Boltzmann mobilities (4 atoms, 48-point q-mesh, k-meshes up to 122×122×68 near the band edge, bands with spin–orbit coupling): 45 min on 60 vCPUs (Intel Xeon)."]}}